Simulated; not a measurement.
{"formula": "LaNbPt2Sn2", "space_group": "Pmn2_1", "property": "effective masses", "method": {"name": "r²SCAN without spin–orbit coupling or phonons, as the bare bands' conductivity masses, averaged over each edge's carriers at 300 K", "program": "The DFT code and BoltzTraP2 26.3.1", "known_error": "In our tests against HSE06 with spin–orbit coupling, r²SCAN's mean masses were 8% off for the electrons of 12 semiconductors and 13% off for the holes of nine, which were mostly too light."}, "notes": ["A carrier's mass is the harmonic mean over directions.", "The distance to the next band is the least at one k-point, among the states within 0.1 eV of the edge.", "Spin–orbit coupling on its heavy atoms can change the masses markedly.", "Coordinates of k are in the reciprocal axes of the conventional cell.", "The remaining notes are on the crystal's structure and ground state.", "In an intermetallic compound, boride, carbide or silicide of a transition metal, the gap in r²SCAN can be too wide as well as too narrow."], "structure": {"cell": {"a": 4.552, "b": 9.373, "c": 6.598}, "sites": [["La", "2a", 0, 0.1182, 0], ["Nb", "2a", 0, 0.6165, 0.001], ["Pt", "2a", 0, 0.3953, 0.7376], ["Pt", "2a", 0, 0.8356, 0.7768], ["Sn", "2a", 0, 0.1477, 0.5075], ["Sn", "2a", 0, 0.6182, 0.4841]], "relaxed_in": "r²SCAN", "starting_structure": "a calculated one from the Open Quantum Materials Database"}, "values": {"electron_mass_mₑ": 0.99, "electron_masses_by_direction_mₑ": {"along c": 0.57, "along a": 0.92, "along b": 5.6}, "electron_density_of_states_mass_mₑ": 1.8, "effective_density_of_conduction_states_at_300_K_per_cm3": 6.1e+19, "conduction_bottom_at": "zone-boundary point k = (0.5, 0, 0)", "distance_to_the_next_conduction_band_eV": 0.0, "hole_mass_mₑ": 0.77, "hole_masses_by_direction_mₑ": {"along c": 0.45, "along a": 0.85, "along b": 2.0}, "hole_density_of_states_mass_mₑ": 1.5, "effective_density_of_valence_states_at_300_K_per_cm3": 4.4e+19, "valence_top_at": "near k = (0.18, 0.5, 0)", "distance_to_the_next_valence_band_eV": 0.15}, "ground_state": {"method": "r²SCAN", "program": "dft", "energy_above_hull_meV_per_atom": 19, "magnetic_order": "none"}, "run_times": {"this_property": ["r²SCAN single point with band energies, 2 runs (12 atoms, 90 k-points): 29 s (bands at 2 k-points) and 48 s (bands at 45 k-points) on 4 vCPUs (Intel Xeon).", "r²SCAN single point with band energies, 5 runs (12 atoms, 90 k-points): from 10 s (bands at 66 k-points) to 2.6 min (bands at 320 k-points) on 16 vCPUs, summing to 4.9 min.", "BoltzTraP2, band interpolation and Boltzmann transport (12 atoms, 8 bands, 549 irreducible k-points): 18 s on 4 vCPUs (Intel Xeon).", "Together these used 85 vCPU-minutes."]}}